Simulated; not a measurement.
{"material": "Pd(001) on MoSi₂(110) (molybdenum disilicide structure)", "family": "metal films on ceramics with which they would react", "design": {"metal": "Pd(001)", "substrate": "MoSi2(110)"}, "interface": "Pd(001) on MoSi₂(110) (molybdenum disilicide structure)", "metal_structure": "fcc", "model": "A clean film on a clean face, at 0 K. It is strained to a common cell with at least six of its atoms to a layer, and never to a smaller one or a multiple of that, even where the two lattices match, so it usually meets the face at many different sites. The work of adhesion is the work to part them, or twice the metal's surface energy if that is less. The contact angle follows from it by the Young–Dupré equation.", "method": "r²SCAN+rVV10 with PAW at 450 eV, in the DFT code. The learned potential PET-MAD searched for the face's reconstruction and the film's placing, and DFT relaxed the lowest that it found, with the ceramic's lower half held and the film's outer layers rigid. There is no dipole correction. Each material's crystal and surface energy, and an insulator's band edges, were calculated once beforehand, and aren't among this design's timed runs.", "check_against_measurements": {"summary": "This method failed its check. On 45 pairs that would react, changes in the work of adhesion were 1.3 J/m² from those of liquid drops, mostly read at second hand, where 0.45 was allowed and predicting none gives 0.94. Under half of the large changes had the right sign. The drops' works were divided by 0.78, for temperature. A real drop lies on the products of its reaction, while this film lies on the unreacted crystal. The angle was not scored, and the height and any barrier are unchecked.", "properties": {}}, "work_of_adhesion_J_per_m2": 4.2, "work_to_part_J_per_m2": 4.37, "work_to_part_before_sides_relax_J_per_m2": 4.59, "work_to_part_by_PET_MAD_J_per_m2": 3.73, "given_back_as_sides_relax_J_per_m2": {"film": 0.15, "ceramic": 0.07}, "contact_angle_degrees": 0, "metal_surface_energy_J_per_m2": 2.1, "ceramic_surface_energy_mean_of_both_faces_J_per_m2": 2.56, "first_layer_above_highest_ceramic_atom_angstrom": 2.08, "first_layer_to_nearest_ceramic_atom": {"Pd–Mo": {"least_angstrom": 2.48, "mean_angstrom": 2.78, "film_atoms": 12, "film_atoms_near_the_least": 6, "near_means_within_angstrom": 0.35}, "Pd–Si": {"least_angstrom": 2.3, "mean_angstrom": 2.56, "film_atoms": 12, "film_atoms_near_the_least": 8, "near_means_within_angstrom": 0.35}}, "in_the_top_angstrom_of_a_cell_of_the_bare_face": "2 Si and 1 Mo", "area_angstrom2": 88.3, "film_principal_strains": [0.0036, -0.0319], "angle_as_laid_between_film_shortest_in_plane_bond_and_face_shortest_repeat_degrees": 13.9, "k_mesh": [4, 2, 1], "crystals": ["MoSi₂ is indexed in I4/mmm, with a = 3.197 Å, c = 7.811 Å, as DFT relaxed it. It started from the Crystallography Open Database's entry 1010282, which PET-MAD relaxed first."], "structure_relaxed_by_PET_MAD": {"cell_angstrom": [[6.761, 3.913, 0.0], [-9.042, 7.826, 0.0], [0.0, 0.0, 25.922]], "elements": ["Mo", "Mo", "Mo", "Mo", "Mo", "Si", "Si", "Si", "Si", "Si", "Si", "Si", "Si", "Si", "Si", "Mo", "Mo", "Mo", "Mo", "Mo", "Si", "Si", "Si", "Si", "Si", "Si", "Si", "Si", "Si", "Si", "Mo", "Mo", "Mo", "Mo", "Mo", "Si", "Si", "Si", "Si", "Si", "Si", "Si", "Si", "Si", "Si", "Mo", "Mo", "Mo", "Mo", "Mo", "Si", "Si", "Si", "Si", "Si", "Si", "Si", "Si", "Si", "Si", "Pd", "Pd", "Pd", "Pd", "Pd", "Pd", "Pd", "Pd", "Pd", "Pd", "Pd", "Pd", "Pd", "Pd", "Pd", "Pd", "Pd", "Pd", "Pd", "Pd", "Pd", "Pd", "Pd", "Pd", "Pd", "Pd", "Pd", "Pd", "Pd", "Pd", "Pd", "Pd", "Pd", "Pd", "Pd", "Pd", "Pd", "Pd", "Pd", "Pd", "Pd", "Pd", "Pd", "Pd", "Pd", "Pd", "Pd", "Pd"], "positions_angstrom": [[-1.147, 9.782, 5.577], [1.118, 5.869, 5.577], [-3.395, 5.869, 5.577], [-5.659, 9.782, 5.577], [-1.13, 1.956, 5.577], [-5.64, 7.182, 5.5], [-3.375, 3.269, 5.5], [-1.127, 7.182, 5.5], [-3.392, 11.095, 5.5], [1.137, 3.269, 5.5], [-3.417, 8.47, 5.5], [-1.153, 4.557, 5.5], [1.095, 8.47, 5.5], [1.112, 0.644, 5.5], [3.36, 4.557, 5.5], [-4.529, 7.826, 7.746], [-2.264, 3.913, 7.746], [-0.016, 7.826, 7.746], [0.0, 0.0, 7.746], [2.248, 3.913, 7.746], [-2.263, 9.137, 7.746], [0.002, 5.224, 7.746], [-4.511, 5.224, 7.746], [2.266, 1.312, 7.746], [4.515, 5.224, 7.746], [-6.796, 6.514, 7.746], [2.23, 6.514, 7.746], [-2.283, 6.514, 7.746], [4.494, 2.601, 7.746], [-0.018, 2.601, 7.746], [-1.147, 9.777, 9.998], [1.119, 5.863, 10.018], [-3.401, 5.875, 9.997], [3.374, 1.966, 10.018], [-1.134, 1.957, 10.013], [-5.651, 7.195, 9.997], [-3.383, 3.269, 10.013], [-1.124, 7.169, 9.997], [5.644, 3.266, 10.012], [1.138, 3.273, 10.028], [-3.422, 8.485, 9.999], [-1.148, 4.563, 10.015], [1.106, 8.46, 9.998], [1.119, 0.647, 10.014], [3.357, 4.557, 10.03], [-4.551, 7.859, 12.184], [-2.283, 3.938, 12.222], [-0.0, 7.794, 12.182], [-2.269, 11.714, 12.22], [2.244, 3.914, 12.238], [-2.216, 9.053, 12.219], [-0.004, 5.167, 12.322], [-4.562, 5.31, 12.219], [-6.831, 9.164, 12.32], [4.521, 5.228, 12.242], [-6.747, 6.43, 12.216], [2.283, 6.491, 12.325], [-2.333, 6.599, 12.218], [4.5, 2.661, 12.324], [-0.025, 2.6, 12.24], [7.345, 6.87, 14.455], [6.505, 4.352, 14.663], [4.744, 7.396, 14.669], [3.903, 4.879, 14.457], [9.952, 6.195, 14.347], [2.863, 10.648, 14.422], [2.096, 8.091, 14.256], [8.06, 9.464, 14.348], [0.114, 11.48, 14.253], [-0.652, 8.921, 14.424], [5.462, 10.04, 14.255], [3.51, 13.447, 14.255], [9.004, 7.83, 16.462], [8.316, 5.219, 16.486], [6.398, 8.533, 16.488], [5.625, 5.873, 16.595], [4.851, 3.214, 16.487], [4.484, 11.744, 16.408], [3.739, 9.134, 16.472], [2.932, 6.529, 16.488], [1.868, 12.364, 16.386], [1.104, 9.787, 16.408], [0.338, 7.209, 16.386], [-1.53, 10.441, 16.47], [7.312, 6.852, 18.476], [6.565, 4.243, 18.476], [4.678, 7.504, 18.476], [3.932, 4.895, 18.476], [9.946, 6.2, 18.476], [2.791, 10.764, 18.476], [2.045, 8.156, 18.476], [8.059, 9.46, 18.476], [0.157, 11.417, 18.476], [-0.589, 8.808, 18.476], [5.425, 10.112, 18.476], [3.538, 13.373, 18.476], [9.002, 7.83, 20.422], [8.256, 5.221, 20.422], [6.368, 8.482, 20.422], [5.622, 5.874, 20.422], [4.875, 3.265, 20.422], [4.481, 11.743, 20.422], [3.735, 9.134, 20.422], [2.988, 6.526, 20.422], [1.848, 12.395, 20.422], [1.101, 9.786, 20.422], [0.354, 7.178, 20.422], [-1.533, 10.438, 20.422]]}, "structure_relaxed_by_DFT": {"cell_angstrom": [[6.761, 3.913, 0.0], [-9.042, 7.826, 0.0], [0.0, 0.0, 25.922]], "elements": ["Mo", "Mo", "Mo", "Mo", "Mo", "Si", "Si", "Si", "Si", "Si", "Si", "Si", "Si", "Si", "Si", "Mo", "Mo", "Mo", "Mo", "Mo", "Si", "Si", "Si", "Si", "Si", "Si", "Si", "Si", "Si", "Si", "Mo", "Mo", "Mo", "Mo", "Mo", "Si", "Si", "Si", "Si", "Si", "Si", "Si", "Si", "Si", "Si", "Mo", "Mo", "Mo", "Mo", "Mo", "Si", "Si", "Si", "Si", "Si", "Si", "Si", "Si", "Si", "Si", "Pd", "Pd", "Pd", "Pd", "Pd", "Pd", "Pd", "Pd", "Pd", "Pd", "Pd", "Pd", "Pd", "Pd", "Pd", "Pd", "Pd", "Pd", "Pd", "Pd", "Pd", "Pd", "Pd", "Pd", "Pd", "Pd", "Pd", "Pd", "Pd", "Pd", "Pd", "Pd", "Pd", "Pd", "Pd", "Pd", "Pd", "Pd", "Pd", "Pd", "Pd", "Pd", "Pd", "Pd", "Pd", "Pd", "Pd", "Pd"], "positions_angstrom": [[-1.147, 9.782, 5.577], [1.118, 5.869, 5.577], [-3.395, 5.869, 5.577], [-5.659, 9.782, 5.577], [-1.13, 1.956, 5.577], [-5.64, 7.182, 5.5], [-3.375, 3.269, 5.5], [-1.127, 7.182, 5.5], [-3.392, 11.095, 5.5], [1.137, 3.269, 5.5], [-3.417, 8.47, 5.5], [-1.153, 4.557, 5.5], [1.095, 8.47, 5.5], [1.112, 0.644, 5.5], [3.36, 4.557, 5.5], [-4.529, 7.826, 7.746], [-2.264, 3.913, 7.746], [-0.016, 7.826, 7.746], [0.0, 0.0, 7.746], [2.248, 3.913, 7.746], [-2.263, 9.137, 7.746], [0.002, 5.224, 7.746], [-4.511, 5.224, 7.746], [2.266, 1.312, 7.746], [4.515, 5.224, 7.746], [-6.796, 6.514, 7.746], [2.23, 6.514, 7.746], [-2.283, 6.514, 7.746], [4.494, 2.601, 7.746], [-0.018, 2.601, 7.746], [-1.142, 9.771, 9.991], [1.121, 5.861, 10.01], [-3.403, 5.88, 9.99], [3.376, 1.964, 10.01], [-1.132, 1.956, 10.01], [-5.658, 7.195, 10.002], [-3.384, 3.271, 10.02], [-1.125, 7.161, 10.002], [5.647, 3.261, 10.019], [1.134, 3.268, 10.021], [-3.421, 8.49, 10.002], [-1.151, 4.563, 10.019], [1.112, 8.455, 10.002], [1.12, 0.641, 10.019], [3.362, 4.557, 10.022], [-4.542, 7.846, 12.2], [-2.279, 3.939, 12.243], [-0.004, 7.803, 12.201], [-2.266, 11.712, 12.242], [2.248, 3.913, 12.251], [-2.202, 9.053, 12.226], [0.009, 5.168, 12.315], [-4.553, 5.318, 12.224], [-6.821, 9.173, 12.313], [4.516, 5.225, 12.257], [-6.753, 6.418, 12.226], [2.276, 6.478, 12.314], [-2.344, 6.597, 12.224], [4.485, 2.658, 12.314], [-0.019, 2.599, 12.257], [7.319, 6.856, 14.467], [6.52, 4.329, 14.668], [4.728, 7.421, 14.671], [3.93, 4.893, 14.467], [9.939, 6.218, 14.358], [2.85, 10.666, 14.451], [2.098, 8.086, 14.221], [8.072, 9.442, 14.356], [0.111, 11.486, 14.219], [-0.64, 8.905, 14.449], [5.463, 10.036, 14.222], [3.507, 13.45, 14.22], [9.005, 7.83, 16.449], [8.314, 5.219, 16.486], [6.396, 8.532, 16.486], [5.624, 5.873, 16.584], [4.853, 3.215, 16.485], [4.484, 11.743, 16.406], [3.735, 9.136, 16.475], [2.934, 6.527, 16.487], [1.861, 12.377, 16.371], [1.103, 9.786, 16.407], [0.347, 7.195, 16.371], [-1.528, 10.436, 16.472], [7.314, 6.852, 18.459], [6.568, 4.243, 18.459], [4.681, 7.504, 18.459], [3.934, 4.895, 18.459], [9.948, 6.199, 18.459], [2.794, 10.764, 18.459], [2.047, 8.156, 18.459], [8.061, 9.46, 18.459], [0.16, 11.416, 18.459], [-0.587, 8.808, 18.459], [5.427, 10.112, 18.459], [3.54, 13.373, 18.459], [9.005, 7.83, 20.405], [8.258, 5.221, 20.405], [6.371, 8.482, 20.405], [5.624, 5.873, 20.405], [4.878, 3.265, 20.405], [4.484, 11.742, 20.405], [3.737, 9.134, 20.405], [2.991, 6.526, 20.405], [1.85, 12.395, 20.405], [1.103, 9.786, 20.405], [0.357, 7.178, 20.405], [-1.53, 10.438, 20.405]]}, "work_of_adhesion_is_capped": "The calculated work to part is larger than the metal's own work of cohesion, so the work of adhesion is the latter. The work to part is the interface's, and a margin of under about 0.1 J/m² doesn't settle which would break first.", "notes_on_the_results": {"warnings": ["By PET-MAD's energies of known phases, these two would react, by 0.39 eV an atom. This is their contact before any new phase has grown."]}, "run_times": ["search of a film's placings with PET-MAD (108 atoms): 42 s on 16 vCPUs (Intel Xeon).", "r²SCAN+rVV10 relaxation of a slab, 5 runs (48 to 108 atoms): 40 to 458 s each on 16 vCPUs (AMD EPYC, Intel Xeon)."]}